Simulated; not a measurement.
{"formula": "Ca4MnO5", "space_group": "I4/m", "property": "relaxed structure and formation energy", "method": {"name": "r²SCAN+U (U = 1.7 eV on Mn)", "program": "dft", "known_error": "On oxides and halides with a U in our tests, it missed measured formation enthalpies by 0.03 eV per atom and volumes by 1% on average. Its competing phases and elements may have used one too. Put on one zero, their energies agreed within 0.13 meV per atom in nine of ten, but about one magnetic run in fifty ended in another state."}, "notes": ["A learned potential took the relaxation's first steps, and DFT finished it. No distortion of lower symmetry was looked for, except any that an order of spins or orbitals brings, so the crystal may be unstable against one.", "The hull is built from a list of measured and predicted phases of these elements, in the same method. Most of those were relaxed by a learned potential and then loosely by DFT, which in a few left the potential's cell as it was.", "The energies of the metals with a U, and of O₂, F₂ and Cl₂, each have a shift that is fitted to measured formation enthalpies.", "A label such as O1 counts that element's sites, in the structure's order.", "The formation energy is relative to fcc Ca, Mn's fitted energy and O₂'s fitted energy.", "Our list of phases has no other structure of this formula, so none was compared.", "Its gap is called direct or indirect in the zone of the magnetic cell, which is 4 times as large as the crystal's primitive cell and folds its bands.", "In our tests on oxides of divalent Mn or Ni, the gap in r²SCAN with a U was mostly too narrow, by up to 1.8 eV.", "r²SCAN+U can choose the wrong magnetic order, or give one to a crystal that really has none."], "structure": {"cell": {"a": 7.456, "c": 4.746}, "sites": [["Ca", "8h", 0.2027, 0.3994, 0], ["Mn", "2a", 0, 0, 0], ["O", "2b", 0, 0, 0.5], ["O", "8h", 0.0959, 0.7076, 0]], "relaxed_in": "r²SCAN+U (U = 1.7 eV on Mn)", "before_relaxation": {"source": "a calculated one from the Alexandria database", "space_group": "I4/m", "cell": {"a": 7.53, "c": 4.791}, "sites": [["Ca", "8h", 0.2026, 0.3991, 0], ["Mn", "2a", 0, 0, 0], ["O", "2b", 0, 0, 0.5], ["O", "8h", 0.0962, 0.7071, 0]]}}, "values": {"formation_energy_eV_per_atom": -3.012, "energy_above_hull_meV_per_atom": 16, "band_gap_eV": 3.46, "gap_is_direct": false, "least_direct_gap_eV": 3.47, "density_g_per_cm3": 3.72, "volume_Å3_per_atom": 13.19, "magnetic_order": "antiferromagnetic", "kind_of_order_is_decided_in_this_method": true, "net_moment_μB_per_formula_unit": 0.0, "dimensions_of_bonding": 3, "is_polar": false, "nearest_neighbours_Å": {"Mn–O": 2.29, "Ca–O": 2.34}, "neighbours": {"Ca": "6 O at 2.34 to 2.43 Å [CaO₆ octahedron]", "Mn": "6 O (4 at 2.29 and 2 at 2.37 Å) [MnO₆ octahedron]", "O1": "4 Ca at 2.34 Å and 2 Mn at 2.37 Å", "O2": "1 Mn at 2.29 Å and 5 Ca (2 at 2.36, 2 at 2.37 and 1 at 2.43 Å)"}, "shortest_distances_of_other_pairs_Å": {"Ca–Ca": 3.31, "Ca–Mn": 3.33}, "lowest_mixture_of_other_formulas": [{"formula": "CaO", "space_group": "Fm-3m", "share_of_atoms": 0.8, "formation_energy_eV_per_atom": -3.293, "structure_is_from": "the Materials Project"}, {"formula": "MnO", "space_group": "Fm-3m", "share_of_atoms": 0.2, "formation_energy_eV_per_atom": -1.97, "structure_is_from": "the Materials Project"}], "energy_above_that_mixture_meV_per_atom": 16}, "notes_on_the_results": {"notes": ["Through its 6 O, Ca shares edges with 9 Ca and 3 Mn, and corners with 5 Ca (Ca–O–Ca 177 to 180°) and 1 Mn. Through its 6 O, Mn shares edges with 12 Ca, and corners with 4 Ca and 2 Mn (Mn–O–Mn 180°).", "The relaxed crystal is itself among the listed phases, one from Alexandria.", "Occupations of the d shells' natural orbitals, out of 1 for each spin, with U = 1.7 eV on Mn: Mn, majority 1.00 × 4, 0.99 and minority 0.09 × 2, 0.03 × 3."]}, "run_times": {"relaxation_and_ground_state": ["The learned potential PET-OMat, first guess at the structure, which DFT may not use (10 atoms): 10 s on 4 vCPUs (AMD EPYC).", "r²SCAN+U single point, 10 runs (spin-polarised): from 8 s (10 atoms, 81 k-points) to 31 s (10 atoms, 384 k-points) on 4 vCPUs, summing to 2.1 min.", "r²SCAN+U single point, 4 runs (spin-polarised): from 13 s (20 atoms, 96 k-points, light settings) to 82 s (20 atoms, 192 k-points) on 16 vCPUs, summing to 2.2 min.", "r²SCAN+U single point (40 atoms, 96 k-points, spin-polarised): 3 s on one H100 GPU.", "r²SCAN+U relaxation (10 atoms, 81 k-points, spin-polarised, 4 steps): 6 s on 16 vCPUs (Intel Xeon).", "r²SCAN+U single point with band energies (40 atoms, 96 k-points, bands at 27 k-points, spin-polarised): 1.9 min on 4 vCPUs (Intel Xeon 6975P-C).", "r²SCAN+U single point with band energies, 2 runs (40 atoms, 96 k-points, spin-polarised): 28 s (bands at 16 k-points) and 41 s (bands at 10 k-points) on 16 vCPUs (Intel Xeon).", "Together these used 72 vCPU-minutes and 3 s of an H100."]}}